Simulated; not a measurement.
{"formula": "Ga2(SeO4)3", "space_group": "R-3", "property": "effective masses", "method": {"name": "r²SCAN without spin–orbit coupling or phonons, as the bare bands' conductivity masses, averaged over each edge's carriers at 300 K", "program": "The DFT code and BoltzTraP2 26.3.1", "known_error": "We have no test on bands as narrow as its holes', whose masses depend strongly on the functional, and whose real carriers often hop as small polarons, while in our tests the electrons' masses of 12 semiconductors were 8% off HSE06's."}, "notes": ["A carrier's mass is the harmonic mean over directions.", "The distance to the next band is the least at one k-point, among the states within 0.1 eV of the edge.", "Coordinates of k are in the reciprocal axes of the conventional cell.", "The remaining notes are on the crystal's structure and ground state.", "The gap in r²SCAN is typically 20 to 30% too narrow, by our tests."], "structure": {"cell": {"a": 8.386, "c": 22.788}, "sites": [["Ga", "6c", 0, 0, 0.1428], ["Ga", "6c", 0, 0, 0.3496], ["Se", "18f", 0.0022, 0.2894, 0.7489], ["O", "18f", 0.0151, 0.8088, 0.1874], ["O", "18f", 0.045, 0.1994, 0.0879], ["O", "18f", 0.0965, 0.221, 0.3985], ["O", "18f", 0.0994, 0.2216, 0.6995]], "relaxed_in": "r²SCAN", "starting_structure": "a calculated one from the Materials Cloud three-dimensional crystals database, as copied in the data set Massive Atomic Diversity"}, "values": {"electron_mass_mₑ": 0.53, "electron_masses_by_direction_mₑ": {"in the ab plane": 0.53, "along c": 0.53}, "electron_density_of_states_mass_mₑ": 0.52, "effective_density_of_conduction_states_at_300_K_per_cm3": 9.4e+18, "conduction_bottom_at": "Γ", "distance_to_the_next_conduction_band_eV": 1.72, "hole_mass_mₑ": 11, "hole_masses_by_direction_mₑ": {"in the ab plane": 13, "along c": 7.9}, "hole_density_of_states_mass_mₑ": 16, "effective_density_of_valence_states_at_300_K_per_cm3": 1.6e+21, "valence_top_at": "near k = (0.09, −0.06, 0.61)", "distance_to_the_next_valence_band_eV": 0.0}, "ground_state": {"method": "r²SCAN", "program": "dft", "energy_above_hull_meV_per_atom": 0, "magnetic_order": "none"}, "run_times": {"this_property": ["r²SCAN single point with band energies, 5 runs (34 atoms, 25 k-points): from 9 s (bands at 23 k-points) to 60 s (bands at 320 k-points) on 16 vCPUs (AMD EPYC), summing to 2.8 min.", "r²SCAN single point with band energies (34 atoms, 25 k-points, bands at 1 k-point): 11 s on 4 vCPUs (AMD EPYC).", "BoltzTraP2, band interpolation and Boltzmann transport (34 atoms, 11 bands, 309 irreducible k-points): 4 s on 4 vCPUs (AMD EPYC).", "Together these used 46 vCPU-minutes."]}}